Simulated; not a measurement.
{"formula": "Sr2NiF6", "space_group": "P4_2/mnm", "property": "magnetic ordering temperature, exchange couplings and magnons", "method": {"name": "r²SCAN+U (U = 2.4 eV on Ni) fit to collinear orders' energies, with a classical Monte Carlo", "program": "The DFT code and UppASD 6.0.2", "known_error": "On oxides and fluorides with a U it was mostly too low, and came within a quarter of the measured ordering temperature for 7 of 9 in our first test but only 1 of 11 in a second, where it gave 0.1 to 2 times the measured one, and it was far too high for a ferromagnetic iodide."}, "notes": ["These values belong to the calculated collinear order, which may well not be the real one, and another order would have others.", "The couplings are from the energies of collinear orders, with the relaxed crystal held. 10 runs were made, in cells of up to 36 atoms. The k-meshes have 18 to 36 points.", "The model leaves out anisotropy, which can hold a collinear order against a small gain.", "The Curie–Weiss temperature is much rougher than an ordering temperature, and can have the wrong sign where couplings compete.", "A coupling's neighbours are the number of such pairs that an atom of its first site has, on average.", "With the same couplings, quantum spins S would have mean-field and Curie–Weiss temperatures (S + 1)/S times as large as these classical ones.", "With a U the couplings and magnons may still be too strong. Classical spins order too low, which can hide that in the temperature.", "The remaining notes are on the crystal's structure and ground state.", "In our tests on five chlorides and bromides, the gap in r²SCAN with a U was up to 1.5 eV too narrow. We have tested no fluoride, whose gap may be several eV too narrow.", "r²SCAN+U can choose the wrong magnetic order, or give one to a crystal that really has none."], "caution": "Some of these results are doubtful; see the notes after them.", "structure": {"cell": {"a": 5.235, "c": 10.658}, "sites": [["Sr", "4e", 0, 0, 0.3346], ["Ni", "2a", 0, 0, 0], ["F", "4f", 0.2742, 0.2742, 0], ["F", "8j", 0.3202, 0.3202, 0.3554]], "relaxed_in": "r²SCAN+U (U = 2.4 eV on Ni)", "starting_structure": "a calculated one from the Alexandria database"}, "values": {"curie_temperature_K": null, "mean_field_temperature_K": null, "curie_weiss_temperature_K": -0.28, "model_keeps_the_order": false, "magnon_bandwidth_meV": null, "mean_spins_with_what_they_induce_μB": {"Ni": 2.0}, "chief_couplings": [{"pair": "Ni–Ni", "distance_Å": 5.24, "neighbours": 4, "J_meV": 0.0}, {"pair": "Ni–Ni", "distance_Å": 6.49, "neighbours": 8, "J_meV": 0.0}, {"pair": "Ni–Ni", "distance_Å": 7.4, "neighbours": 2, "J_meV": -0.03}]}, "ground_state": {"method": "r²SCAN+U", "program": "dft", "energy_above_hull_meV_per_atom": 118, "magnetic_order": "ferromagnetic", "kind_of_order_is_decided_in_this_method": false}, "notes_on_the_results": {"notes": ["They are fitted to E = −Σ J e·e over pairs of unit vectors, so a positive J favours parallel spins. There are 3 couplings, out to 7.4 Å, which take in those of longer bonds. The fit has no separate term for one bond within that reach, at 7.40 Å, so its coupling is either missing or taken in by others. The fit misses the energies by 0.00 meV per spin, where those energies span 0.07 meV per spin. One of the orders lies 0.07 meV per spin below the calculated order.", "All of one atom's couplings add up to: Ni −0.07 meV.", "Cooled in UppASD, the model ends in a spiral or canted state, 0.07 meV per spin below this order. In that state the Ni–Ni pairs at 6.49 Å that are parallel in this order have a mean cosine of −0.03, and the Ni–Ni pairs at 7.40 Å that are parallel in this order have a mean cosine of −1.00.", "In a classical Monte Carlo (UppASD) the cooled state orders at 0.02 K, against 0.26 K in mean field. Since that state isn't the collinear order that was calculated, neither of its temperatures is given as a value. In one direction its order has next to no stiffness, since its layers or chains are hardly coupled or since couplings cancel, and a lone layer or chain of such spins never quite orders. So the Monte Carlo's figure is only an estimate: the temperature at which the order spreads across the finite sample that was simulated, or across one of its layers. Whether and where the real crystal orders would depend on its anisotropy and on quantum fluctuations, which are left out.", "The remaining notes are on the crystal's structure and ground state.", "The magnetic order is undecided, since the lowest states are too close to rank with confidence."]}, "run_times": {"this_property": ["r²SCAN+U single point, 4 runs (spin-polarised): from 16 s (18 atoms, 36 k-points) to 33 s (36 atoms, 18 k-points) on 4 vCPUs (AMD EPYC), summing to 1.7 min.", "r²SCAN+U single point, 6 runs (36 atoms, spin-polarised): from 9 s (3×3×3 k-mesh) to 20 s (24 k-points) on 16 vCPUs (AMD EPYC), summing to 87 s.", "UppASD, classical Heisenberg Monte Carlo temperature scan with the model's ground state (2 spins and 14 couplings per cell, supercells of some thousands of spins): 61 s on 16 vCPUs (AMD EPYC).", "Together these used 46 vCPU-minutes."]}}